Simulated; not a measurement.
{"formula": "ZnPtSbO6", "space_group": "P-31c", "property": "a calculation that gave no result", "of": {"calculation": "the phonons' Boltzmann equation", "settings": {"functional": "r2SCAN", "temperature": 300, "grain": 100}}, "method": {"name": "the phonons' Boltzmann equation, for the crystal as relaxed in r²SCAN", "program": "dft"}, "notes": ["The remaining notes are on the crystal's structure and ground state.", "Without a U, r²SCAN can turn an insulating oxide or halide with moments into a metal.", "r²SCAN can give a metal moments that are too large, or that the real one lacks, and can choose the wrong order."], "caution": "The crystal's structure or ground state is in some doubt; see the notes after the results.", "structure": {"cell": {"a": 5.179, "c": 8.751}, "sites": [["Zn", "2b", 0, 0, 0], ["Pt", "2c", "1/3", "2/3", 0.25], ["Sb", "2d", "2/3", "1/3", 0.25], ["O", "12i", 0.0022, 0.3493, 0.1299]], "relaxed_in": "r²SCAN", "starting_structure": "a calculated one from the Alexandria database"}, "ground_state": {"method": "r²SCAN", "program": "dft", "energy_above_hull_meV_per_atom": 104, "magnetic_order": "ferromagnetic"}, "notes_on_the_results": {"notes": ["The conductivity isn't settled, since in 2 of the first 2 pairs of displaced supercells the electrons settled with other magnetic moments than the crystal's at rest. The supercells have other k-points and another smearing than the ground state, which can change a metal's moments too.", "The remaining notes are on the crystal's structure and ground state.", "The Pt ions lie on a symmetry axis and, by a rough count from the net moment, may have their d level partly filled. Uniform strains that split it led to no clearly lower state, but no run started from a Jahn–Teller distortion that alternates from ion to ion. So r²SCAN could have missed a gap that needs such a distortion, or an order of the orbitals or charges.", "Spin–orbit coupling takes the ground state's density of states at the Fermi level from 0.34 to 0.55 per eV per atom. So large a change may come from a sharp peak, and is then unreliable.", "Spin–orbit coupling takes the ground state's largest spin moment from 0.24 to 0.13 μB."]}, "run_times": {"this_calculation": ["Drawing of randomly displaced supercells: 2 s on 4 vCPUs (Intel Xeon).", "r²SCAN single point, 4 runs (spin-polarised): from 31 s (54 atoms, 3×3×3 k-mesh) to 76 s (90 atoms, 18 k-points) on 16 vCPUs (AMD EPYC), summing to 3.6 min.", "Together these used 57 vCPU-minutes."]}}